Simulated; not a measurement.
{"formula": "Co2TiAl", "space_group": "Fm-3m", "property": "phonon spectrum", "method": {"name": "harmonic phonons by finite displacements in r²SCAN", "program": "The DFT code for the forces and phonopy 4.13 for the interpolation, with our own scripts for the force constants and sums", "known_error": "In our tests on crystals that r²SCAN makes magnetic metals, the highest optical frequency at Γ, without any longitudinal shift, was typically 4% from the measured one and at worst 19% (12 crystals), but it gave a stable ferromagnet (hcp Co) a large imaginary mode in two programs."}, "notes": ["The force constants are from frozen waves at 10 distinct wavevectors, on a superlattice that is at least 11 Å across.", "Its magnetic state has less symmetry than its space group, as has any distortion that comes with it, which can split modes, and where it makes two kinds of one named point, the softer is listed.", "The electrons are smeared by 0.15 eV, which weakens any anomaly that comes from the Fermi surface.", "The sums over the modes are given whether or not the crystal survives to each temperature, and leave out anharmonicity, thermal expansion, the electrons' part and the spins' part.", "The k-points can move a metal's low modes far: in our tests a denser mesh raised one by half in one metal, and made a large imaginary one real in another.", "The spectrum is that of this magnetic state, and weak moments that the real metal lacks could hide an instability.", "An instability that the Fermi surface causes between the calculated wavevectors could be missed, as could a weak one to a uniform strain.", "The Debye temperature is that of a Debye spectrum with the same mean frequency, and can lie far from the usual one, which rests on the sound waves.", "The dispersion's lines are in the reciprocal axes of the conventional cell, and run from Γ up to the wave that doubles the primitive cell. A point with * is interpolated, which is least sure for the lowest branches, and can make a real mode imaginary. The moments make some equivalent directions unlike. Each line is only one of those, and its indices don't say which.", "The remaining notes are on the crystal's structure and ground state.", "r²SCAN can give a metal moments that are too large, or that the real one lacks, and can choose the wrong order."], "caution": "The crystal's structure or ground state is in some doubt; see the notes after the results.", "values": {"has_imaginary_modes": false, "highest_frequency_cm-1": 410, "optical_frequencies_at_gamma_cm-1": [234, 234, 250, 284, 284, 284, 341, 341, 364], "frequencies_at_zone_boundary_cm-1": {"L": [160, 175, 176, 192, 220, 242, 277, 277, 297, 334, 339, 349], "X": [182, 182, 212, 212, 225, 231, 242, 242, 257, 358, 358, 410]}, "dispersion_cm-1": {"(ζ, 0, 0)": {"ζ = 0": [0, 0, 0, 234, 234, 250, 284, 284, 284, 341, 341, 364], "ζ = 1/4*": [63, 66, 89, 227, 229, 242, 281, 282, 292, 342, 343, 366], "ζ = 1/2": [122, 127, 162, 217, 219, 225, 272, 275, 278, 347, 364, 371], "ζ = 3/4*": [174, 177, 206, 208, 218, 223, 248, 255, 259, 350, 376, 383], "ζ = 1": [200, 202, 204, 206, 228, 232, 238, 242, 244, 351, 377, 387]}, "(ζ, ζ, 0)": {"ζ = 0": [0, 0, 0, 234, 234, 250, 284, 284, 284, 341, 341, 364], "ζ = 1/4*": [70, 87, 133, 223, 223, 235, 278, 285, 295, 339, 342, 368], "ζ = 1/2": [123, 162, 208, 209, 211, 216, 261, 272, 294, 340, 344, 378], "ζ = 3/4*": [166, 203, 205, 209, 217, 218, 240, 252, 278, 351, 355, 397], "ζ = 1": [182, 182, 212, 212, 225, 231, 242, 242, 257, 358, 358, 410]}, "(ζ, ζ, ζ)": {"ζ = 0": [0, 0, 0, 234, 234, 250, 284, 284, 284, 341, 341, 364], "ζ = 1/8*": [50, 55, 86, 229, 229, 245, 284, 285, 291, 341, 342, 363], "ζ = 1/4*": [94, 105, 161, 215, 219, 234, 283, 285, 300, 341, 341, 358], "ζ = 3/8*": [133, 148, 195, 209, 212, 228, 279, 281, 301, 336, 340, 352], "ζ = 1/2": [160, 175, 176, 192, 220, 242, 277, 277, 297, 334, 339, 349]}}, "density_of_states": {"bin_width_cm-1": 25, "percent_of_modes": [0, 0, 0, 1, 2, 3, 5, 11, 20, 10, 11, 10, 1, 10, 12, 3, 0]}, "mean_frequency_cm-1": 253, "mean_frequency_by_element_cm-1": {"Co": 212, "Ti": 265, "Al": 323}, "debye_temperature_of_the_mean_frequency_K": 486, "widest_gap_cm-1": 24, "branch_groups": [{"branches": 9, "range_cm-1": [0, 310], "kinetic_energy_percent": {"Co": 64, "Ti": 29}}, {"branches": 3, "range_cm-1": [334, 410], "kinetic_energy_percent": {"Al": 76, "Ti": 14}}], "zero_point_energy_meV_per_atom": 47.1, "vibrational_free_energy_meV_per_atom": {"50 K": 47, "100 K": 46, "200 K": 36, "298 K": 17, "600 K": -82, "1000 K": -272}, "vibrational_entropy_J_per_K_mol_atoms": {"50 K": 0.6, "100 K": 4.3, "200 K": 14.5, "298 K": 22.7, "600 K": 39.0, "1000 K": 51.4}, "isochoric_heat_capacity_J_per_K_mol_atoms": {"50 K": 2.0, "100 K": 9.8, "200 K": 18.9, "298 K": 21.9, "600 K": 24.1, "1000 K": 24.6}, "isochoric_specific_heat_at_298_K_J_per_g_K": 0.455, "mean_on_site_force_constant_N_per_m": {"Co": 165, "Ti": 209, "Al": 173}, "rms_displacement_along_one_axis_at_298_K_Å": {"Co": 0.061, "Ti": 0.057, "Al": 0.063}, "rms_displacement_along_one_axis_at_0_K_Å": {"Co": 0.038, "Ti": 0.038, "Al": 0.046}}, "structure": {"cell": {"a": 5.82}, "sites": [["Co", "8c", 0.25, 0.25, 0.25], ["Ti", "4a", 0, 0, 0], ["Al", "4b", 0.5, 0.5, 0.5]], "relaxed_in": "r²SCAN", "starting_structure": "a calculated one from the Materials Project"}, "ground_state": {"method": "r²SCAN", "program": "dft", "energy_above_hull_meV_per_atom": 0, "magnetic_order": "antiferromagnetic"}, "notes_on_the_results": {"notes": ["The zone's boundary is listed only where a wave doubles the cell. The softest mode there has 77% of its kinetic energy on Co and 23% on Ti, and moves the atoms mostly across the wavevector. Co moves furthest.", "The forces are those of its calculated antiferromagnetic order at 0 K.", "The remaining notes are on the crystal's structure and ground state.", "In its magnetic order, a distortion strains the crystal by up to 2.2%, which is averaged out in the structure that is given."]}, "run_times": {"this_property": ["r²SCAN single point, 29 runs (spin-polarised): from 16 s (8 atoms, 1,536 k-points) to 7.5 min (32 atoms, 384 k-points) on 16 vCPUs, summing to 97 min.", "phonopy, phonon spectrum and thermal properties from given force constants (4 atoms): 2 s on 4 vCPUs (AMD EPYC).", "phonopy, phonon density of states from given force constants (4 atoms): 1 s on 4 vCPUs (AMD EPYC).", "phonopy, phonon dispersion from given force constants (4 atoms): 1 s on 4 vCPUs (AMD EPYC).", "Together these used 26 vCPU-hours."]}}